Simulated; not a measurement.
{"formula": "V3Se4S2", "space_group": "P-6m2", "property": "relaxed structure and formation energy", "method": {"name": "r²SCAN+rVV10", "program": "dft", "known_error": "On layered crystals in our tests, it missed measured formation enthalpies by 0.08 eV per atom and volumes by 1.9% on average. Its competing phases and elements may have used one too. Put on one zero, their energies agreed within 0.13 meV per atom in nine of ten, but about one magnetic run in fifty ended in another state."}, "notes": ["A learned potential took the relaxation's first steps, and DFT finished it. No distortion of lower symmetry was looked for, except any that an order of spins or orbitals brings, so the crystal may be unstable against one.", "The hull is built from a list of measured and predicted phases of these elements, in the same method. Most of those were relaxed by a learned potential and then loosely by DFT, which in a few left the potential's cell as it was.", "In our tests the cohesive energies of 22 transition metals missed by 0.4 eV per atom on average, and a compound carries its elements' errors in proportion.", "A label such as V1 counts that element's sites, in the structure's order.", "The formation energy is relative to bcc V, trigonal Se and orthorhombic S₈.", "Our list of phases has no other structure of this formula, so none was compared.", "r²SCAN+rVV10 can give a metal moments that are too large, or that the real one lacks, and can choose the wrong order."], "caution": "Some of these results are doubtful; see the notes after them.", "values": {"formation_energy_eV_per_atom": -0.897, "energy_above_hull_meV_per_atom": 47, "cohesive_energy_eV_per_atom": 4.43, "band_gap_eV": 0.0, "states_at_fermi_level_per_eV_per_atom": 0.07, "unenhanced_sommerfeld_coefficient_mJ_per_K2_per_mol_of_atoms": 0.17, "density_g_per_cm3": 4.89, "volume_Å3_per_atom": 20.11, "magnetic_order": "antiferromagnetic", "kind_of_order_is_decided_in_this_method": false, "net_moment_μB_per_formula_unit": 0.0, "dimensions_of_bonding": 2, "is_polar": false, "nearest_neighbours_Å": {"V–S": 2.39, "V–Se": 2.48}, "neighbours": {"V1": "6 S at 2.39 Å and 6 V at 3.28 Å [VS₆ trigonal prism]", "V2": "6 Se at 2.48 Å and 6 V at 3.28 Å [VSe₆ trigonal prism]", "Se1": "3 V at 2.48 Å", "Se2": "3 V at 2.48 Å", "S": "3 V at 2.39 Å"}, "lowest_mixture_of_other_formulas": [{"formula": "V3S4", "space_group": "C2/m", "share_of_atoms": 0.389, "formation_energy_eV_per_atom": -1.323, "structure_is_from": "the Materials Project"}, {"formula": "V2Se9", "space_group": "C2/c", "share_of_atoms": 0.337, "formation_energy_eV_per_atom": -0.471, "structure_is_from": "the Materials Project"}, {"formula": "V5Se8", "space_group": "C2/m", "share_of_atoms": 0.274, "formation_energy_eV_per_atom": -0.987, "structure_is_from": "the Materials Project"}], "energy_above_that_mixture_meV_per_atom": 47}, "structure": {"cell": {"a": 3.28, "c": 19.421}, "sites": [["V", "1a", 0, 0, 0], ["V", "2h", "1/3", "2/3", 0.3202], ["Se", "2g", 0, 0, 0.2381], ["Se", "2g", 0, 0, 0.4024], ["S", "2h", "1/3", "2/3", 0.075]], "relaxed_in": "r²SCAN+rVV10", "before_relaxation": {"source": "a calculated one from the Alexandria database", "space_group": "P-6m2", "cell": {"a": 3.286, "c": 20.839}, "sites": [["V", "1a", 0, 0, 0], ["V", "2h", "1/3", "2/3", 0.3191], ["Se", "2g", 0, 0, 0.2417], ["Se", "2g", 0, 0, 0.3967], ["S", "2h", "1/3", "2/3", 0.0701]]}}, "notes_on_the_results": {"notes": ["The states at the Fermi level are averaged over about 0.1 eV. Its bands overlap so little that this average may be what gives it most of them, so they and the Sommerfeld coefficient are only rough.", "Through its 6 S, V1 shares edges with 6 V. Through its 6 Se, V2 shares edges with 6 V.", "The strongest bonds, judged by their lengths, form layers, and the shortest contact between those is Se–S at 3.69 Å.", "The magnetic order is undecided, since the lowest states are too close to rank with confidence.", "The V ions lie on a symmetry axis and, by a rough count from the net moment, may have their d level partly filled, and no run started from a Jahn–Teller distortion that alternates from ion to ion. So r²SCAN+rVV10 could have missed a gap that needs such a distortion, or an order of the orbitals or charges.", "It has no gap, as the valence and conduction bands overlap, by at least 0.13 eV.", "Its bands, in r²SCAN+rVV10, touch or overlap only slightly, and that functional can close a real gap."]}, "run_times": {"relaxation_and_ground_state": ["The learned potential PET-OMat, first guess at the structure, which DFT may not use (9 atoms): 8 s on 4 vCPUs (Intel Xeon).", "r²SCAN+rVV10 single point, 13 runs: from 10 s (9 atoms, 288 k-points, light settings) to 83 s (18 atoms, 144 k-points, spin-polarised, light settings) on 4 vCPUs, summing to 6.7 min.", "r²SCAN+rVV10 single point, 3 runs (18 atoms, 144 k-points, spin-polarised, light settings): 8 to 23 s each on 16 vCPUs (AMD EPYC), summing to 48 s.", "r²SCAN+rVV10 single point (36 atoms, 72 k-points, spin-polarised, light settings): 4 s on one H100 GPU.", "r²SCAN+rVV10 relaxation, 5 runs (9 atoms, spin-polarised): from 40 s (242 k-points, 5 steps) to 1.7 min (242 k-points, 2 steps) on 4 vCPUs, summing to 5.2 min.", "r²SCAN+rVV10 relaxation, 2 runs (spin-polarised): 19 s (9 atoms, 900 k-points, 2 steps) and 48 s (18 atoms, 450 k-points, 4 steps) on 16 vCPUs (AMD EPYC).", "r²SCAN+rVV10 relaxation, 2 runs (9 atoms, 900 k-points, spin-polarised, 4 steps): 4 to 5 s each on one H100 GPU.", "r²SCAN+rVV10 single point with band energies, 3 runs (18 atoms, 450 k-points, spin-polarised): from 28 s (bands at 32 k-points) to 6.4 min (bands at 218 k-points) on 16 vCPUs, summing to 8.5 min.", "r²SCAN+rVV10 single point with band energies (18 atoms, 450 k-points, bands at 20 k-points, spin-polarised): 4 s on one H100 GPU.", "Together these used 3.6 vCPU-hours and 18 s of an H100."]}}